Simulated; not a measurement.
{"material": "RuSb on ZnO(10-10)", "family": "contacts to zinc oxide and gallium oxide", "design": {"semiconductor": "ZnO", "face": "(10-10)", "contact": "RuSb"}, "name": "RuSb on ZnO(10-10)", "semiconductor": "ZnO", "semiconductor_face": "(10-10)", "contact": "RuSb", "contact_structure": "relaxed from COD 9009912", "contact_space_group": "Pnma", "spin": "none, so any magnetic order is left out", "terminating_element": null, "segregated_element": null, "method": "Periodic cells of alternating semiconductor and contact, each with two interfaces and its own orientation of the contact, which takes the strain. The learned potential PET-MAD chose each cell's endings and arrangement. Our DFT code then relaxed all but the semiconductor's middle in r²SCAN (PAW, 480 eV). A barrier joins r²SCAN's Fermi level to the bulk's HSE06 band edges through the electrostatic potential in that middle, with spin–orbit coupling in the valence edge. It and the interface energy are means of the cell's two interfaces. The interface energy is against the bulk semiconductor and the strained contact, whose strain energy is the learned potential's, at the chemical potentials given, which are in the middle of any range that is left free, and against the pure element for any added atoms. That with no reservoir has each cell at the potentials that favour it least, of those that the two crystals allow. A relaxation has settled once its forces are under 0.12 eV/Å and the next step promises under 0.03 eV, or once they are under 0.35 eV/Å and two steps have gained under 0.03 eV.", "check_against_measurements": {"summary": "This method failed its comparison with measurements on such contacts. Against published electron barriers of 28 contacts on ZnO and β-Ga₂O₃, it was 0.57 eV off (root mean square), and 0.28 eV too low on average. The difference between two contacts was 0.75 eV off, which is worse than the 0.25 eV of predicting none, as it makes barriers vary with the metal far more than measured ones do. Compounds and interface energies are unchecked. That comparison came before the search was made to favour stoichiometric faces, and a rerun of most of its cases was still worse than predicting none. The calculated gaps of ZnO and β-Ga₂O₃ are only 2.50 and 4.19 eV, against a measured 3.35 (as quoted in Allen's thesis, University of Canterbury, 2008) and 4.88 (as quoted by Mock et al., Physical Review B 96, 245205, 2017), so hole barriers are probably too low. So these values are this method's, and aren't known to be a real contact's.", "properties": {}}, "notes": ["with one cell, the barrier is that of the arrangement found, and another search could give a different one", "every interface is clean and at 0 K; the search lets the outer 3 to 4 Å of each crystal mix, which for a reactive metal can take up most or all of the contact, as that may be only 11 Å thick", "the search is short and can miss the lowest arrangement, and the barriers have no image lowering or band bending", "the k-mesh is shifted to leave out the zone's centre, so states at a band's very edge aren't sampled; a negative barrier means that the Fermi level lies in the band, and its size is rough", "VASP supplied the band edges' small steps from the k-mesh to the true extrema, and the spin–orbit shift", "in choosing the cells, any more or less O than a stoichiometric face has was priced at whichever end of the semiconductor's range of chemical potentials favours it least"], "caution": "Some of these results are doubtful; see the notes after them.", "electron_barrier_eV": 0.31, "hole_barrier_eV": 2.19, "hse06_band_gap_eV": 2.5, "interface_energy_J_per_m2": 1.33, "interface_energy_with_no_reservoir_J_per_m2": 1.43, "values_are": "means over the cells", "cells_without_a_result": 0, "barrier_standard_error_eV": 0.27, "barrier_standard_error_is": "from the 0.27 eV by which such a contact's cells usually scatter", "chemical_potentials_against_the_elements_eV": {"Zn": -1.64, "O": -1.64, "Ru": -0.15, "Sb": -0.15}, "cells": [{"contact_face": "(001)", "contact_strains_percent": [5.6, -4.8], "area_angstrom2": 67.7, "formula": "O64Ru24Sb30Zn64", "electron_barrier_eV": 0.31, "hole_barrier_eV": 2.19, "interface_energy_J_per_m2": 1.33, "rough_electron_barriers_at_the_semiconductors_upper_and_lower_faces_from_the_field_in_its_middle_eV": [0.18, 0.44], "k_mesh": [4, 2, 1], "largest_force_eV_per_angstrom": 0.076, "relaxation_settled": true, "thickest_mixed_layer_angstrom": 0.0, "contact_atoms": 54, "contact_atoms_over_3.6_angstrom_from_the_semiconductors": 42, "structure_from_the_learned_potential": {"lattice_angstrom": [[3.239, 5.226, 0.0], [-9.716, 5.226, 0.0], [-3.56, 4.345, 38.666]], "species": ["Sb", "Sb", "Sb", "Ru", "Ru", "Ru", "Ru", "Ru", "Ru", "Sb", "Sb", "Sb", "Sb", "Sb", "Sb", "O", "Zn", "Zn", "O", "O", "O", "Zn", "Zn", "O", "Zn", "Zn", "O", "O", "Zn", "Zn", "O", "Zn", "O", "O", "Zn", "Zn", "O", "O", "Zn", "O", "O", "O", "O", "Zn", "Zn", "Zn", "Zn", "Zn", "O", "Zn", "O", "Zn", "O", "Zn", "O", "Zn", "O", "Zn", "O", "Zn", "O", "Zn", "O", "Zn", "O", "Zn", "O", "Zn", "O", "Zn", "O", "Zn", "O", "Zn", "O", "Zn", "O", "Zn", "O", "Zn", "O", "Zn", "O", "Zn", "O", "Zn", "O", "Zn", "O", "Zn", "O", "Zn", "O", "Zn", "O", "Zn", "O", "Zn", "O", "Zn", "O", "Zn", "O", "Zn", "O", "Zn", "O", "Zn", "O", "Zn", "O", "Zn", "Zn", "Zn", "Zn", "O", "O", "O", "O", "Zn", "Zn", "O", "O", "O", "O", "Zn", "Zn", "O", "Zn", "O", "Zn", "Zn", "Zn", "O", "O", "Zn", "O", "Zn", "O", "O", "Zn", "O", "Zn", "Sb", "Sb", "Sb", "Sb", "Sb", "Sb", "Ru", "Ru", "Ru", "Ru", "Ru", "Ru", "Sb", "Sb", "Sb", "Sb", "Sb", "Sb", "Ru", "Ru", "Ru", "Ru", "Ru", "Ru", "Sb", "Sb", "Sb", "Sb", "Sb", "Sb", "Ru", "Ru", "Ru", "Ru", "Ru", "Ru", "Sb", "Sb", "Sb"], "cartesian_positions_angstrom": [[0.434, 5.972, -15.693], [-6.107, 9.56, -15.604], [-2.903, 7.874, -15.466], [-2.603, 5.442, -14.62], [1.229, 3.654, -14.618], [-5.649, 7.186, -14.406], [-7.293, 4.666, -14.079], [-0.406, 1.191, -14.236], [-3.52, 2.496, -13.992], [-1.176, 3.626, -13.459], [-4.739, 4.867, -13.146], [-7.846, 6.933, -12.854], [1.121, 5.543, -12.59], [-4.328, 8.075, -12.322], [-1.85, 6.62, -12.245], [-4.845, 8.606, -10.375], [-4.828, 5.06, -10.365], [-8.076, 5.437, -10.326], [-4.899, 3.149, -10.175], [-1.644, 3.24, -10.201], [1.634, 3.225, -10.175], [-1.649, 5.126, -10.089], [1.589, 5.124, -10.016], [-6.401, 5.866, -9.44], [-6.452, 7.856, -9.379], [-0.027, 2.643, -9.369], [0.026, 0.634, -9.358], [-3.344, 5.836, -9.315], [-3.235, 2.588, -9.344], [-3.246, 7.799, -9.275], [-0.032, 5.834, -9.22], [-6.459, 5.245, -7.517], [-6.441, 8.471, -7.506], [-3.265, 8.493, -7.462], [-3.274, 5.187, -7.43], [-6.45, 10.455, -7.45], [-3.249, 3.223, -7.443], [-0.001, 3.219, -7.447], [-0.02, 5.189, -7.356], [-8.065, 5.866, -6.564], [1.641, 5.836, -6.529], [-4.881, 5.866, -6.534], [-1.662, 5.857, -6.519], [-8.073, 7.853, -6.56], [-1.636, 7.837, -6.532], [-1.624, 2.597, -6.532], [-4.862, 7.843, -6.51], [-1.625, 5.222, -4.648], [-1.619, 3.246, -4.666], [1.623, 5.22, -4.649], [1.624, 3.241, -4.682], [-4.862, 5.228, -4.661], [-4.861, 3.251, -4.669], [-8.092, 5.247, -4.677], [-4.859, 8.49, -4.662], [-3.239, 2.62, -3.74], [0.0, 5.866, -3.74], [0.0, 2.62, -3.74], [0.0, 0.64, -3.74], [-3.239, 7.846, -3.74], [-3.239, 5.866, -3.74], [-6.478, 7.846, -3.74], [-6.478, 5.866, -3.74], [0.0, 5.233, -1.87], [0.0, 3.253, -1.87], [0.0, 0.008, -1.87], [-6.478, 8.479, -1.87], [-3.239, 5.233, -1.87], [-3.239, 3.253, -1.87], [-6.478, 5.233, -1.87], [-3.239, 8.479, -1.87], [-1.619, 2.62, -0.935], [1.619, 5.866, -0.935], [1.619, 2.62, -0.935], [-8.097, 5.866, -0.935], [-4.858, 2.62, -0.935], [-1.619, 5.866, -0.935], [-4.858, 7.846, -0.935], [-4.858, 5.866, -0.935], [1.619, 5.233, 0.935], [1.619, 3.253, 0.935], [-8.097, 5.233, 0.935], [-4.858, 8.479, 0.935], [-1.619, 5.233, 0.935], [-1.619, 3.253, 0.935], [-4.858, 5.233, 0.935], [-4.858, 3.253, 0.935], [0.0, 2.62, 1.87], [0.0, 0.64, 1.87], [-6.478, 7.846, 1.87], [-6.478, 5.866, 1.87], [-3.239, 2.62, 1.87], [0.0, 5.866, 1.87], [-3.239, 7.846, 1.87], [-3.239, 5.866, 1.87], [0.0, 0.008, 3.74], [-6.478, 8.479, 3.74], [-6.478, 5.233, 3.74], [-3.239, 8.479, 3.74], [0.0, 5.233, 3.74], [0.0, 3.253, 3.74], [-3.239, 5.233, 3.74], [-3.239, 3.253, 3.74], [1.615, 2.621, 4.662], [-8.1, 5.868, 4.664], [-4.858, 7.831, 4.643], [-4.855, 5.855, 4.68], [-1.62, 2.618, 4.664], [1.618, 5.863, 4.677], [-4.852, 2.63, 4.663], [-1.618, 5.874, 4.662], [-1.601, 5.219, 6.503], [-8.116, 5.215, 6.517], [1.614, 5.227, 6.532], [-4.848, 5.239, 6.554], [-4.862, 8.456, 6.521], [-4.819, 3.254, 6.546], [1.582, 3.246, 6.548], [-1.619, 3.242, 6.548], [-3.218, 7.832, 7.389], [-6.497, 7.815, 7.398], [-6.498, 5.847, 7.432], [-0.01, 0.611, 7.478], [-3.194, 5.852, 7.464], [-0.008, 5.874, 7.474], [-0.022, 2.583, 7.478], [-3.222, 2.632, 7.503], [-3.268, 8.459, 9.269], [0.002, 5.201, 9.286], [-6.472, 8.428, 9.303], [-6.576, 5.222, 9.324], [-3.162, 5.238, 9.329], [-6.443, 10.412, 9.352], [-0.081, 3.225, 9.38], [-3.168, 3.251, 9.415], [-4.858, 7.625, 9.986], [-4.863, 5.71, 10.067], [-8.101, 7.753, 10.185], [-8.129, 5.866, 10.258], [1.613, 5.752, 10.25], [-4.891, 2.927, 10.288], [-1.567, 6.051, 10.314], [-1.622, 2.483, 10.388], [1.456, 4.334, 12.185], [-1.104, 5.638, 12.299], [-4.23, 6.968, 12.562], [-5.144, 3.785, 12.899], [-1.701, 2.518, 13.122], [-8.418, 5.415, 13.303], [-2.932, 4.818, 13.889], [-5.889, 6.08, 14.248], [0.816, 2.61, 14.131], [-0.78, 7.162, 14.458], [2.083, 5.456, 14.466], [-3.988, 8.726, 14.628], [-6.662, 8.289, 15.418], [-0.344, 4.698, 15.429], [-3.606, 6.435, 15.742], [-6.465, 5.157, 16.692], [0.017, 1.698, 16.461], [-3.202, 3.448, 16.473], [-2.403, 8.001, 17.396], [-5.878, 9.772, 17.339], [0.73, 6.255, 17.274], [-4.034, 5.367, 18.085], [-7.518, 7.174, 17.968], [-0.93, 3.664, 17.867], [-4.841, 7.821, 18.756], [1.629, 4.346, 18.849], [-1.478, 6.055, 18.832], [-5.164, 3.779, 19.877], [-8.447, 5.635, 19.837], [-1.893, 2.076, 19.739], [-5.8, 6.218, 20.616], [0.536, 2.813, 20.721], [-2.448, 4.458, 20.667], [-4.339, 8.871, 21.26], [2.214, 5.397, 21.32], [-0.832, 7.073, 21.266], [-3.429, 6.514, 21.997], [-6.848, 8.145, 22.081], [-0.281, 4.751, 22.229]]}, "structure_relaxed_in_r2scan": {"lattice_angstrom": [[3.239, 5.226, 0.0], [-9.716, 5.226, 0.0], [-3.549, 4.304, 38.739]], "species": ["Sb", "Sb", "Sb", "Ru", "Ru", "Ru", "Ru", "Ru", "Ru", "Sb", "Sb", "Sb", "Sb", "Sb", "Sb", "O", "Zn", "Zn", "O", "O", "O", "Zn", "Zn", "O", "Zn", "Zn", "O", "O", "Zn", "Zn", "O", "Zn", "O", "O", "Zn", "Zn", "O", "O", "Zn", "O", "O", "O", "O", "Zn", "Zn", "Zn", "Zn", "Zn", "O", "Zn", "O", "Zn", "O", "Zn", "O", "Zn", "O", "Zn", "O", "Zn", "O", "Zn", "O", "Zn", "O", "Zn", "O", "Zn", "O", "Zn", "O", "Zn", "O", "Zn", "O", "Zn", "O", "Zn", "O", "Zn", "O", "Zn", "O", "Zn", "O", "Zn", "O", "Zn", "O", "Zn", "O", "Zn", "O", "Zn", "O", "Zn", "O", "Zn", "O", "Zn", "O", "Zn", "O", "Zn", "O", "Zn", "O", "Zn", "O", "Zn", "O", "Zn", "Zn", "Zn", "Zn", "O", "O", "O", "O", "Zn", "Zn", "O", "O", "O", "O", "Zn", "Zn", "O", "Zn", "O", "Zn", "Zn", "Zn", "O", "O", "Zn", "O", "Zn", "O", "O", "Zn", "O", "Zn", "Sb", "Sb", "Sb", "Sb", "Sb", "Sb", "Ru", "Ru", "Ru", "Ru", "Ru", "Ru", "Sb", "Sb", "Sb", "Sb", "Sb", "Sb", "Ru", "Ru", "Ru", "Ru", "Ru", "Ru", "Sb", "Sb", "Sb", "Sb", "Sb", "Sb", "Ru", "Ru", "Ru", "Ru", "Ru", "Ru", "Sb", "Sb", "Sb"], "cartesian_positions_angstrom": [[0.398, 6.012, -15.713], [-6.069, 9.611, -15.679], [-2.946, 7.927, -15.527], [-2.572, 5.498, -14.722], [1.291, 3.722, -14.688], [-5.606, 7.251, -14.445], [-7.279, 4.731, -14.133], [-0.344, 1.223, -14.25], [-3.458, 2.536, -13.987], [-1.162, 3.676, -13.476], [-4.712, 4.9, -13.163], [-7.818, 7.002, -12.893], [1.094, 5.636, -12.634], [-4.32, 8.164, -12.357], [-1.895, 6.644, -12.3], [-4.851, 8.573, -10.372], [-4.802, 5.052, -10.368], [-8.078, 5.361, -10.225], [-4.907, 3.156, -10.153], [-1.654, 3.242, -10.182], [1.625, 3.229, -10.169], [-1.66, 5.135, -10.135], [1.577, 5.125, -10.044], [-6.396, 5.855, -9.445], [-6.468, 7.841, -9.383], [-0.035, 2.642, -9.373], [0.01, 0.627, -9.354], [-3.341, 5.833, -9.299], [-3.244, 2.586, -9.341], [-3.248, 7.788, -9.265], [-0.039, 5.83, -9.236], [-6.449, 5.238, -7.516], [-6.443, 8.464, -7.502], [-3.268, 8.493, -7.447], [-3.27, 5.178, -7.436], [-6.46, 10.446, -7.449], [-3.254, 3.218, -7.426], [-0.003, 3.216, -7.438], [-0.026, 5.185, -7.38], [-8.066, 5.861, -6.571], [1.634, 5.832, -6.531], [-4.878, 5.865, -6.528], [-1.659, 5.854, -6.518], [-8.078, 7.848, -6.56], [-1.639, 7.83, -6.529], [-1.626, 2.593, -6.532], [-4.865, 7.839, -6.508], [-1.623, 5.22, -4.654], [-1.619, 3.244, -4.661], [1.622, 5.219, -4.655], [1.625, 3.239, -4.679], [-4.861, 5.225, -4.662], [-4.862, 3.25, -4.662], [-8.092, 5.247, -4.683], [-4.86, 8.492, -4.657], [-3.239, 2.62, -3.74], [0.0, 5.866, -3.74], [0.0, 2.62, -3.74], [0.0, 0.64, -3.74], [-3.239, 7.846, -3.74], [-3.239, 5.866, -3.74], [-6.478, 7.846, -3.74], [-6.478, 5.866, -3.74], [0.0, 5.233, -1.87], [0.0, 3.253, -1.87], [0.0, 0.008, -1.87], [-6.478, 8.479, -1.87], [-3.239, 5.233, -1.87], [-3.239, 3.253, -1.87], [-6.478, 5.233, -1.87], [-3.239, 8.479, -1.87], [-1.619, 2.62, -0.935], [1.619, 5.866, -0.935], [1.619, 2.62, -0.935], [-8.097, 5.866, -0.935], [-4.858, 2.62, -0.935], [-1.619, 5.866, -0.935], [-4.858, 7.846, -0.935], [-4.858, 5.866, -0.935], [1.619, 5.233, 0.935], [1.619, 3.253, 0.935], [-8.097, 5.233, 0.935], [-4.858, 8.479, 0.935], [-1.619, 5.233, 0.935], [-1.619, 3.253, 0.935], [-4.858, 5.233, 0.935], [-4.858, 3.253, 0.935], [0.0, 2.62, 1.87], [0.0, 0.64, 1.87], [-6.478, 7.846, 1.87], [-6.478, 5.866, 1.87], [-3.239, 2.62, 1.87], [0.0, 5.866, 1.87], [-3.239, 7.846, 1.87], [-3.239, 5.866, 1.87], [0.0, 0.008, 3.74], [-6.478, 8.479, 3.74], [-6.478, 5.233, 3.74], [-3.239, 8.479, 3.74], [0.0, 5.233, 3.74], [0.0, 3.253, 3.74], [-3.239, 5.233, 3.74], [-3.239, 3.253, 3.74], [1.615, 2.619, 4.666], [-8.101, 5.869, 4.658], [-4.859, 7.828, 4.645], [-4.854, 5.853, 4.674], [-1.62, 2.616, 4.667], [1.617, 5.862, 4.673], [-4.852, 2.629, 4.667], [-1.616, 5.874, 4.658], [-1.594, 5.214, 6.501], [-8.117, 5.215, 6.515], [1.612, 5.223, 6.533], [-4.841, 5.239, 6.558], [-4.864, 8.458, 6.516], [-4.814, 3.255, 6.545], [1.576, 3.245, 6.546], [-1.618, 3.239, 6.546], [-3.216, 7.83, 7.388], [-6.499, 7.815, 7.401], [-6.497, 5.852, 7.405], [-0.015, 0.609, 7.467], [-3.183, 5.854, 7.449], [-0.005, 5.871, 7.476], [-0.024, 2.578, 7.491], [-3.22, 2.629, 7.513], [-3.268, 8.473, 9.253], [-0.006, 5.194, 9.293], [-6.488, 8.432, 9.294], [-6.568, 5.239, 9.314], [-3.144, 5.253, 9.331], [-6.443, 10.414, 9.352], [-0.091, 3.218, 9.386], [-3.155, 3.261, 9.414], [-4.864, 7.656, 9.986], [-4.853, 5.74, 10.021], [-8.109, 7.763, 10.203], [-8.125, 5.876, 10.226], [1.61, 5.722, 10.266], [-4.887, 2.951, 10.274], [-1.556, 6.078, 10.31], [-1.628, 2.463, 10.398], [1.452, 4.362, 12.208], [-1.148, 5.654, 12.311], [-4.22, 6.99, 12.558], [-5.124, 3.811, 12.876], [-1.721, 2.515, 13.115], [-8.394, 5.421, 13.317], [-2.954, 4.824, 13.927], [-5.865, 6.123, 14.269], [0.842, 2.602, 14.138], [-0.815, 7.182, 14.466], [2.07, 5.472, 14.493], [-3.96, 8.738, 14.634], [-6.612, 8.375, 15.38], [-0.357, 4.696, 15.428], [-3.605, 6.444, 15.77], [-6.44, 5.2, 16.72], [0.033, 1.684, 16.46], [-3.21, 3.448, 16.474], [-2.445, 8.028, 17.432], [-5.865, 9.74, 17.421], [0.739, 6.252, 17.287], [-4.028, 5.365, 18.109], [-7.563, 7.156, 18.022], [-0.914, 3.657, 17.876], [-4.826, 7.81, 18.803], [1.633, 4.354, 18.865], [-1.466, 6.064, 18.834], [-5.181, 3.768, 19.889], [-8.452, 5.653, 19.888], [-1.897, 2.08, 19.729], [-5.692, 6.211, 20.71], [0.508, 2.843, 20.741], [-2.471, 4.48, 20.679], [-4.35, 8.899, 21.283], [2.209, 5.403, 21.323], [-0.806, 7.079, 21.266], [-3.38, 6.561, 22.059], [-6.853, 8.137, 22.112], [-0.287, 4.77, 22.275]]}}], "notes_on_the_results": {"notes": ["at electron barriers under 0.37 eV the Fermi level is inside r²SCAN's own conduction band, whose electrons may hold the barrier up", "the search could add or remove atoms at the chemical potentials given, as if from a reservoir, and the interface energy includes what that gained; had the two crystals been their only source, with pure elements left over, the same cells would give 1.43 J/m², or less if those elements reacted in turn"]}, "run_times": ["structure search with the learned potential PET-MAD (182 atoms): 1,102 s on 16 vCPUs (AMD EPYC).", "r²SCAN relaxation in our DFT code (182 atoms): 307 s on 16 vCPUs (Intel Xeon).", "r²SCAN single point in our DFT code (182 atoms): 1,066 s on 16 vCPUs (Intel Xeon)."]}